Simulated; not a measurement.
{"formula": "(HCl)2(Cl2)", "space_group": "Cm", "property": "band gap", "method": {"name": "HSE06, without phonons or spin–orbit coupling, but for the values that name the coupling", "program": "dft", "known_error": "In our tests on crystals of molecules or rare-gas atoms, HSE06's gap was 2 to 4.6 eV narrower than our G₀W₀'s and 3.8 narrower than one measured band gap, though 0.3 above one edge of absorption."}, "notes": ["Coordinates of k are in the reciprocal axes of the conventional cell."], "values": {"band_gap_eV": 4.18, "gap_type": "indirect", "valence_top_at": "Γ", "conduction_bottom_at": "zone-boundary point k = (1, 0, −0.5)", "least_direct_gap_eV": 4.28, "least_direct_gap_at": "zone-boundary point k = (0, 0, 0.5)", "band_gap_with_spin_orbit_eV": 4.17}, "structure": {"cell": {"a": 6.437, "b": 3.859, "c": 10.673, "beta": 103}, "sites": [["H", "2a", 0, 0, 0], ["H", "2a", 0.1276, 0, 0.5788], ["Cl", "2a", 0.1354, 0, 0.9275], ["Cl", "2a", 0.3242, 0, 0.6402], ["Cl", "2a", 0.4338, 0, 0.1847], ["Cl", "2a", 0.6242, 0, 0.3621]], "relaxed_in": "r²SCAN+rVV10", "starting_structure": "a calculated one from the Alexandria database"}, "ground_state": {"method": "r²SCAN+rVV10", "program": "dft", "energy_above_hull_meV_per_atom": 29, "band_gap_eV": 2.9, "magnetic_order": "none"}, "notes_on_the_results": {"notes": ["The gap with spin–orbit coupling is HSE06's, less the 0.01 eV that the coupling takes from the gap in r²SCAN on this structure."]}, "run_times": {"this_property": ["HSE06 single point with band energies (6 atoms, 72 k-points, bands at 1 k-point): 10 s on 16 vCPUs (Intel Xeon).", "r²SCAN single point, 2 runs (6 atoms): 3 s (72 k-points) and 6 s (300 k-points) on 4 vCPUs (AMD EPYC).", "r²SCAN single point with band energies, 3 runs (6 atoms, 72 k-points): from 3 s (bands at 10 k-points) to 7 s (bands at 147 k-points) on 4 vCPUs (AMD EPYC), summing to 14 s.", "r²SCAN+SOC single point with band energies (6 atoms, 72 k-points, with a search for the band edges over many further k-points): 9 s on 16 vCPUs (Intel Xeon).", "Together these used 6.6 vCPU-minutes.", "Of these, the runs added for a study of the band edges with spin–orbit coupling (methods run: r²SCAN, r²SCAN+SOC) used 3.9 vCPU-minutes.", "A calculation may also rest on runs that weren't added for it."]}}